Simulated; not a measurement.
{"formula": "Nb2PtAl3", "space_group": "P6_3/mmc", "property": "orbital make-up of the electronic states", "method": {"name": "r²SCAN, with Löwdin's projections of the states", "program": "our DFT code", "known_error": "In our tests on 61 crystals, our DFT code and VASP agreed within 0.05 eV on a centre and 1 point on a share nine times in ten, but another choice of orbitals often changes a share by 10 to 60% of itself, and typically moves a centre by 0.1 eV, or by 0.3 for an early metal's d and 0.7 for a metal's p."}, "notes": ["Our DFT code projects the states on free atoms' orbitals, made orthogonal by Löwdin's method, and our own script averages over energy, so counts and shares are approximate.", "A shell's centre is the mean energy of the middle 80% of its filled states, over all its element's atoms, and its marks are the means around their 10% and 90% points. Its count includes its share of the bonds, so a formally empty shell has one too.", "Energies are from the Fermi level, and states are counted down to −12 eV, or −17 for Nb 4d and Al 3p. A shell may have gaps between its marks, so its centre is a mean and needn't be a level. Weight in a distant band can pull a mark far out, and the centre too.", "Densities of states are of both spins, and are converged to about 5%, except beside narrow peaks and in dips. Those at the Fermi level are averaged over about 0.1 eV, so beside a steep edge they take in its tail.", "The rest of the states lies in shells that aren't named, such as most elements' outer s, or in no orbital, as between the atoms. Most metals' empty p shells aren't projected on, so their neighbours' counts and shares take in part of that weight.", "These states are calculated without spin–orbit coupling, which would split Pt 5d."], "structure": {"cell": {"a": 5.202, "c": 7.986}, "sites": [["Nb", "4f", "1/3", "2/3", 0.0728], ["Pt", "2a", 0, 0, 0], ["Al", "6h", 0.8291, 0.6582, 0.25]], "relaxed_in": "r²SCAN", "starting_structure": "a calculated one from the Open Quantum Materials Database"}, "values": {"filled_shells": {"Nb 4d": {"electrons_per_atom": 4.3, "centre_eV": -1.88, "lower_mark_eV": -5.2, "upper_mark_eV": -0.5}, "Pt 5d": {"electrons_per_atom": 8.9, "centre_eV": -4.47, "lower_mark_eV": -6.1, "upper_mark_eV": -2.2}, "Al 3p": {"electrons_per_atom": 2.3, "centre_eV": -3.82, "lower_mark_eV": -7.8, "upper_mark_eV": -1.0}}, "states_at_the_fermi_level_per_eV_per_atom": 0.22, "mean_states_per_eV_per_atom_in_ranges_from_the_fermi_level": {"−1.5 to 0 eV": 0.73, "−0.3 to 0 eV": 0.31, "0 to 0.3 eV": 0.33, "0 to 1.5 eV": 0.34}, "shares_at_the_fermi_level_percent": {"Nb 4d": 62, "Al 3p": 21, "Pt 5d": 10, "the rest": 7}, "states_at_the_fermi_level_per_eV_per_atom_of_its_element": {"Nb 4d": 0.41, "Pt 5d": 0.14, "Al 3p": 0.095}}, "ground_state": {"method": "r²SCAN", "program": "our DFT code", "energy_above_hull_meV_per_atom": 0, "magnetic_order": "none"}, "notes_on_the_results": {"notes": ["Within 1.5 eV of the Fermi level the density of states, per eV and atom and averaged over about 0.1 eV, is highest (1.02) at −1.15 eV. It stays above half of that from −2.43 to −0.28 eV, which reaches beyond those 1.5 eV. Within 1.5 eV of the Fermi level it is lowest (0.22) at −0.05 eV."]}, "run_times": {"this_property": ["Our DFT code, r²SCAN single point with density of states (12 atoms, 320 k-points, 2,025-point k-mesh for the density of states): 11 s on 16 vCPUs (AMD EPYC)."]}}